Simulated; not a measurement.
{"formula": "PbHfO3", "space_group": "Pbam", "property": "the elastic constants, and the bulk, shear and Young's moduli, in HSE06", "method": {"name": "small strains in HSE06, starting from the crystal as relaxed in HSE06", "program": "dft", "run_in": "HSE06", "as_run": ["The DFT code strained the relaxed crystal in HSE06. Its stresses are corrected for a coarse k-mesh by runs of r²SCAN."], "in_general": "The crystal is relaxed in HSE06, with D3 dispersion if its ground state is in HSE06+D3 or has layers, chains or molecules, and strained slightly along each independent direction, in its magnetic order. Each cell's atoms are relaxed on a coarse k-mesh, and r²SCAN's change of stress on a fine one corrects for that, except in magnetic, correlated or nearly gapless insulators. The moduli are Hill's means at 0 K. The DFT code relaxes the crystal and each strained cell's atoms, and gives the stresses. Our own scripts combine them and fit the constants."}, "notes": ["The DFT code strained the relaxed crystal in HSE06. Its stresses are corrected for a coarse k-mesh by runs of r²SCAN."], "structure": {"cell": {"a": 5.885, "b": 11.737, "c": 8.194}, "sites": [["Pb", "4g", 0.2007, 0.1318, 0], ["Pb", "4h", 0.1933, 0.1256, 0.5], ["Hf", "8i", 0.2403, 0.3767, 0.2504], ["O", "4e", 0, 0, 0.2918], ["O", "4f", 0, 0.5, 0.2667], ["O", "4g", 0.2032, 0.8993, 0], ["O", "4h", 0.2257, 0.8475, 0.5], ["O", "8i", 0.0298, 0.2389, 0.2237]], "relaxed_in": "HSE06", "starting_structure": "a measured one from the Crystallography Open Database"}, "values": {"bulk_modulus_in_HSE06_in_GPa": 128, "shear_modulus_in_HSE06_in_GPa": 78, "Young's_modulus_in_HSE06_in_GPa": 193}, "notes_on_the_results": {"notes": ["Elastic constants in GPa (atoms relaxed under strains of about 1%, x along a and y in the plane of a and b): C₁₁ = 189, C₁₂ = 78.6, C₁₃ = 59.0, C₂₂ = 270, C₂₃ = 90.8, C₃₃ = 255, C₄₄ = 78.0, C₅₅ = 67.2, C₆₆ = 83.8.", "A polycrystal, by Hill's mean: bulk modulus 128 GPa, shear modulus 77.5 GPa, Young's modulus 193 GPa, Poisson's ratio 0.25.", "Held at HSE06's lattice and not its own, and with its atoms relaxed, r²SCAN gives a bulk modulus of 131 GPa and a shear modulus of 77.9 GPa."]}, "run_times": {"this_calculation": ["r²SCAN relaxation in a fixed cell for the elastic constants, 7 runs (40 atoms, 36 k-points): from 92 s to 3.8 min (both of those: 8 steps) on 16 vCPUs, summing to 17 min.", "HSE06 relaxation in a fixed cell for the elastic constants, 6 runs (40 atoms, 4 k-points): from 5.0 min (6 steps) to 13 min (7 steps) on 16 vCPUs (AMD EPYC), summing to 52 min.", "r²SCAN single point for the elastic constants, 6 runs (40 atoms, 4 k-points): 12 to 13 s each on 4 vCPUs (AMD EPYC), summing to 76 s.", "r²SCAN single point for the elastic constants, 6 runs (40 atoms, 36 k-points): 12 to 28 s each on 16 vCPUs, summing to 1.9 min.", "Together these used 19 vCPU-hours."]}}